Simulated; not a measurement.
{"formula": "SrAu2SiSe4", "space_group": "I222", "property": "Pockels effect", "method": {"name": "r²SCAN perturbation theory for χ⁽²⁾, the Raman tensors and the Born charges, and r²SCAN+rVV10 finite displacements for the vibrations at Γ, in a clamped cell at 0 K and at low optical frequency", "program": "The DFT code, with our own scripts for combining those by Veithen, Gonze and Ghosez's formula", "known_error": "In our tests on three crystals whose gaps in r²SCAN are under 1.5 eV, CdSe's r was 0.9 times the measured one, GaAs's 1.4 times, and CuCl's had the wrong sign."}, "notes": ["r is in Voigt's notation, with x, y and z along a, b and c. Symmetry gives the entries that aren't listed, and all change sign in the inverted crystal.", "Each largest value is over all polarisations of the light and directions of the field. The field's sense, which isn't given, is the one that makes r positive, and its parts' signs follow that.", "A field E changes the refractive index n by −n³rE/2.", "A direction in square brackets is a lattice vector's.", "The values leave out spin–orbit coupling."], "caution": "The crystal's structure or ground state is in some doubt; see the notes after the results.", "structure": {"cell": {"a": 6.576, "b": 7.699, "c": 8.185}, "sites": [["Sr", "2a", 0, 0, 0], ["Au", "4h", 0.5, 0.3099, 0], ["Si", "2d", 0, 0.5, 0], ["Se", "8k", 0.1938, 0.3285, 0.1693]], "relaxed_in": "r²SCAN+rVV10", "starting_structure": "a calculated one, made by putting other elements into a structure from the Materials Project or the Crystallography Open Database and relaxing it with the learned potential PET-OMat"}, "values": {"largest_r_pm_per_V": 4.76, "largest_n3r_pm_per_V": 77.0, "largest_n3r_over_the_permittivity_along_the_field_pm_per_V": 4.49, "of_the_largest_r": {"light_polarised": "along [011]", "field": "along a", "electrons_part_pm_per_V": 0.98, "ions_part_pm_per_V": 3.77, "clamped_permittivity_along_the_field": 17.2, "vibrations_that_give_most": [{"frequency_cm-1": 28, "part_pm_per_V": 4.49, "kinetic_energy": "59% on Sr, 28% on Se and 13% on Au"}]}, "of_the_largest_n3r_over_the_permittivity": {"light_polarised": "at θ = 42° from z and φ = 85° from x", "field": "at θ = 90° from z and φ = 19° from x", "refractive_index": 2.536, "r_pm_per_V": 4.48, "electrons_part_pm_per_V": 0.94, "ions_part_pm_per_V": 3.54, "clamped_permittivity_along_the_field": 16.3, "vibrations_that_give_most": [{"frequency_cm-1": 28, "part_pm_per_V": 4.22, "kinetic_energy": "59% on Sr, 28% on Se and 13% on Au"}]}, "r_pm_per_V": {"r41": 4.76, "r52": 0.88, "r63": 0.27}, "electrons_parts_pm_per_V": {"r41": 0.98, "r52": 0.74, "r63": 0.86}, "ions_parts_pm_per_V": {"r41": 3.78, "r52": 0.14, "r63": -0.59}, "refractive_indices_for_light_polarised": {"along a": 2.803, "along b": 2.432, "along c": 2.627}}, "ground_state": {"method": "r²SCAN+rVV10", "program": "dft", "energy_above_hull_meV_per_atom": 49, "magnetic_order": "none"}, "notes_on_the_results": {"notes": ["The electrons' response keeps r²SCAN's own gap, which is about 1.0 eV on its k-mesh, though a mesh can miss the band edges. The cell is clamped, as above its acoustic resonances, so the part that a piezoelectric strain adds is left out.", "An assumed error of 0.06 eV/Å² in the force constants could change the largest r by about 1.03 pm/V.", "The product n³r is largest for about the same light and field as r.", "An assumed error of 0.06 eV/Å² in the force constants could change the r in the largest n³r over the permittivity by about 0.97 pm/V.", "The remaining notes are on the crystal's structure and ground state.", "At its size, the gap in r²SCAN+rVV10 is typically 20 to 40% too narrow, by our tests, and can be under half the real one."]}, "run_times": {"this_property": ["r²SCAN DFPT Raman tensors and χ⁽²⁾ with their ground state (8 atoms, 4×4×4 k-mesh, 7×7×7 k-mesh for the density and further k-points of its own for the field's response): 7.3 min on 16 vCPUs (Intel Xeon).", "r²SCAN+rVV10 finite-difference Γ-point phonons with their ground state (8 atoms, 108 k-points): 5.2 min on 4 vCPUs (Intel Xeon 6975P-C).", "r²SCAN+rVV10 finite-difference Γ-point phonons with their ground state (8 atoms, 500 k-points): 4.2 min on 16 vCPUs (AMD EPYC).", "r²SCAN DFPT permittivity and Born charges with their ground state (8 atoms, 108 k-points, further k-points of its own for the field's response): 81 s on 4 vCPUs (Intel Xeon 6975P-C).", "Together these used 3.5 vCPU-hours."]}}